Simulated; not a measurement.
{"formula": "Hf4PdGa", "space_group": "I422", "property": "optical response and colour of a metal", "method": {"name": "r²SCAN", "program": "dft", "known_error": "In our tests on 21 metals, its reflectance near 633 nm missed the measured one by 4 percentage points in the median, but by 19 to 28 in copper, TiN and AuAl₂, and in an earlier test by 38 in VN."}, "notes": ["The spectrum is that of independent particles, without local fields or spin–orbit coupling. The free electrons' damping isn't calculated, but taken as 0.1 eV. The transitions between bands are smeared by 0.1 eV, and their lifetimes, which would smooth peaks and dips, are left out.", "A reflectance is a flat surface's at normal incidence, and the colour is that of its mirror reflection in daylight. They and ε are means over polarisations. The film is free-standing and has that mean ε, and the sunlight is AM1.5G. The sphere is far smaller than the wavelength, and a value for a range is a mean over photon energy. The dip is the lowest clear local minimum from 390 to 750 nm, and its place is only rough.", "The lowest plasmon is taken as the first energy at which ε₁ rises through zero with an ε₂ under 2, or under 5 if that zero is sharp. The strongest peak of energy loss can lie far higher. Over 8 eV ε₁ often grazes zero, so the plasmon can be many eV wide, and another zero could have counted. Its energy hasn't been tested against measurement."], "values": {"unscreened_plasma_energy_of_free_electrons_eV": 3.04, "least_unscreened_plasma_energy_over_polarisations_eV": 2.15, "polarisation_of_plasmon_and_onset": "along c", "lowest_plasmon_eV": 16.14, "interband_onset_eV": null, "reflectance_percent": {"450 nm": 46, "550 nm": 55, "633 nm": 62, "650 nm": 63}, "permittivity_at_633_nm": {"ε1": -8.5, "ε2": 17}, "dip_in_reflectance": {"wavelength_nm": 450, "reflectance_percent": 46}, "interband_ε2": {"0.5 eV": 92, "0.75 eV": 76, "1 eV": 50, "1.25 eV": 42, "1.5 eV": 26, "2 eV": 16, "3 eV": 14, "5 eV": 6.9}, "plasmonic_quality_−ε1/ε2_at_633_nm": 0.51, "colour_CIELAB": {"L*": 79, "a*": 2, "b*": 9, "C*": 9}, "sunlight_absorbed_by_an_opaque_piece_percent": 37, "daylight_through_a_10_nm_film_percent": 31, "width_of_hyperbolic_range_eV": 0.0, "absorption_of_a_small_sphere_in_water_um2_per_um3": {"400 to 700 nm": 18, "700 to 1350 nm": 4.3}, "mean_interband_ε2_from_800_to_2500_nm": 55}, "structure": {"cell": {"a": 6.665, "c": 5.278}, "sites": [["Hf", "8j", 0.1558, 0.6558, 0.25], ["Pd", "2a", 0, 0, 0], ["Ga", "2b", 0, 0, 0.5]], "relaxed_in": "r²SCAN", "starting_structure": "a calculated one from the Alexandria database"}, "ground_state": {"method": "r²SCAN", "program": "dft", "energy_above_hull_meV_per_atom": 54, "magnetic_order": "none"}, "notes_on_the_results": {"notes": ["The free electrons' plasma energy is 3.04 eV (2.2 across c and 4.3 along c). The plasmon is given for light polarised along c, where the crystal conducts best. That polarisation's ε₁ first rises through zero at 3.67 eV, but with an ε₂ of 8.3 that is too damped to count as a plasmon. The lowest zero that is sharp, or has little loss, is the plasmon at 16.14 eV.", "For light polarised along c, the ε₂ of the transitions between bands is already over 1 at 0.3 eV, the lowest energy that is looked at, so no onset is given. A clear window, in which it stays under 1 just above the plasmon, is looked for only where the plasmon lies under 5 eV.", "At 633 nm, by axis, ε is −5.2 + 15i across c and −15 + 20i along c. Depending on the polarisation, it reflects 57% across c and 71% along c, a contrast of 14 points.", "The absorption of a small sphere of it in water has no strong, clear peak between 0.5 and 5 eV, but rises to 59 μm² per μm³ by 5 eV. The sphere's plasmon needs ε₁ near −3.5 and a small ε₂.", "From 6.02 eV to 7.37 eV, ε₁ is negative for one polarisation and positive for another, and that is the widest of several such stretches. But to count as hyperbolic it has to be larger in size than ε₂ in both, and no such range is 0.05 eV wide. Within that stretch it comes nearest at 6.80 eV, where ε is 2.1 + 7.3i across c and −1.8 + 6.4i along c."]}, "run_times": {"this_property": ["r²SCAN single point with independent-particle optics (6 atoms, 8×8×8 k-mesh, 130 bands, k·p interpolation between the k-points): 2.0 min on 4 vCPUs (Intel Xeon)."]}}